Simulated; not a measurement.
{"formula": "Rb2TbScTe4", "space_group": "P2/m", "property": "point defect", "of": {"defect": "Tb on Sc's site"}, "method": {"name": "r²SCAN+rVV10 supercell at one k-point, searched from several starting structures in PBEsol, corrected for its size, and set against HSE06's band edges, with the 4f electrons of Tb held in the core, as many as Tb³⁺ has", "program": "VASP 6.6.1, with our DFT code for the band edges and the permittivity, and pydefect 0.10.1 for the correction", "known_error": "This sort of defect wasn't checked systematically, but donors' levels deeper than 0.1 eV were 0.4 eV from measured ones on average, and anion vacancies' 0.6 eV; any level at which the 4f shell of Tb gains or loses an electron is missing, and so is any charge that needs one; formation energies were 0.5 eV off for Schottky and Frenkel pairs, nearly all in halides, and a like calculation of neutral oxygen vacancies was 0.8 eV off."}, "notes": ["Charges from +2 to −2 were calculated, in a supercell of 48 atoms whose images lie 9.8 Å apart. There, at one mean-value k-point, away from Γ, VASP relaxed 15 defect structures with PBEsol, and then, with r²SCAN+rVV10, the best at each charge that the defect held. A relaxation stops, often at its first step in the second functional, once it is predicted to gain under 4 meV more in the first or 8 meV in the second, and that gain is counted. One that runs out of steps may have up to 50 meV left. The size correction (after Kumagai and Oba) uses a static permittivity of 7.8 to 15.7 by axis.", "An electron that might trap itself beside it wasn't sought. Only the nearest neighbours are listed, so longer bonds may be left out.", "The remaining notes are on the crystal's structure and ground state.", "Tb is calculated as trivalent, with its 4f electrons held in the core, so their moment and levels are left out. Its PAW file is pslibrary's, regenerated with an added f projector that was set by agreement with VASP.", "The gap in r²SCAN+rVV10 is typically 20 to 30% too narrow, by our tests."], "values": {"host_band_gap_eV": 1.72, "stable_charges": [0], "transition_levels": [], "formation_energy_with_fermi_level_at_valence_band_top_eV": {"0": 0.01}, "formation_energy_with_fermi_level_in_mid_gap_eV": 0.01, "growth_for_these_energies": {"favours_the_defect": "most", "chemical_potentials_from_elements_at_0_K_eV": {"Tb": -0.82, "Sc": -0.08}, "in_equilibrium_with": ["the phases into which the crystal would decompose, in its place", "solid RbScTe₂ (structure by analogy)", "solid RbTbTe₂ (structure by analogy)"]}}, "structure": {"cell": {"a": 7.626, "b": 4.399, "c": 8.792, "beta": 106.77}, "sites": [["Rb", "1a", 0, 0, 0], ["Rb", "1e", 0.5, 0.5, 0], ["Tb", "1f", 0, 0.5, 0.5], ["Sc", "1g", 0.5, 0, 0.5], ["Te", "2m", 0.2438, 0, 0.6996], ["Te", "2n", 0.2789, 0.5, 0.3059]], "relaxed_in": "r²SCAN+rVV10", "starting_structure": "a calculated one from the Alexandria database"}, "ground_state": {"method": "r²SCAN+rVV10", "program": "our DFT code", "energy_above_hull_meV_per_atom": 8, "magnetic_order_without_4f_moments": "none"}, "notes_on_the_results": {"notes": ["Aligned by the mean electrostatic potential, HSE06's valence-band top lies 0.19 eV below r²SCAN+rVV10's, and its conduction-band bottom 0.24 eV above r²SCAN+rVV10's, whose gap is 1.28 eV with the supercell's settings. Spin–orbit coupling is left out, and may narrow that gap by up to a few tenths of an eV. The 4f electrons of Tb are held in the core, so any band edge, level or trapping that they would bring is left out. Unless it is said below, a deep level stays put while those edges move, so its depth changes by that edge's shift.", "The defect is neutral at every Fermi level, with no level in the gap.", "At a charge of 0, it has 6 Te at 3.10 Å, where Sc had 6 Te at 2.99 Å.", "These energies put the crystal 8 meV per atom above its competing phases of other formulas, which is within the functional's error, so it is taken as level with them, which narrows the chemical potentials' range or fixes them."]}, "run_times": {"this_property": ["Our DFT code, r²SCAN single point, 2 runs (8 atoms): 7 s (36 k-points) and 17 s (140 k-points) on 4 vCPUs (Intel Xeon).", "Our DFT code, r²SCAN single point with band energies (8 atoms, 36 k-points, bands at 96 k-points): 14 s on 16 vCPUs (Intel Xeon).", "Our DFT code, r²SCAN single point with band energies, 2 runs (8 atoms): 12 s (36 k-points, bands at 21 k-points) and 13 s (72 k-points, bands at 4 k-points) on 4 vCPUs (Intel Xeon).", "Our DFT code, HSE06 single point with band energies (8 atoms, 48 k-points, bands at 1 k-point): 1.9 min on 16 vCPUs (Intel Xeon).", "Our DFT code, r²SCAN DFPT Γ-point phonons, permittivity and Born charges with their ground state (8 atoms, 80 k-points, 384-point k-mesh for the field's response in a reduced basis, 672-point k-mesh for the sum of the electric susceptibility): 9.0 min on 16 vCPUs (Intel Xeon).", "pydefect, finite-size charge corrections, 14 runs: 2 to 4 s each on 4 vCPUs (AMD EPYC), summing to 37 s.", "Its runs, timed or not, include those on the perfect crystal, and any on an element, but not those behind its hull of competing phases."]}}